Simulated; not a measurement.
{"material": "amorphous Si₇₆N₂₄ at 2.463 g/cm³", "nominal_atomic_percent": {"N": 24.0, "Si": 76.0}, "how_its_cells_were_made": "Learned potentials (NEPs) cooled 6 melts of about 100 atoms (starting temperature 2700 to 3400 K) at 4.8 to 21 K/ps, at the stated density. Of several coolings of each, the amorphous one of lowest energy was annealed by the learned potential PET-MAD. The amorphous ones were 6 from NEP89. VASP, in r²SCAN+rVV10 without spin, then relaxed each glass's atoms at 0 K. Springs hindered gas molecules from forming while it was hot. The density is an input. So fast a quench leaves far more dangling bonds than a real film has, and the composition may really crystallise or unmix.", "cell": "Number 1 of 6. One cell's values scatter about the glass's.", "atoms_in_the_cell": {"N": 24, "Si": 76}, "structure": {"method": "A learned potential's quench, last relaxed in r²SCAN+rVV10 by our DFT code.", "cubic_cell_side_angstrom": 11.854, "positions_angstrom": {"N": [[2.72, 1.05, 1.85], [4.48, 2.94, 1.01], [11.34, 4.5, 2.82], [3.44, 9.18, 5.24], [4.11, 2.64, 3.68], [3.35, 11.66, 9.04], [7.47, 0.85, 4.16], [5.34, 0.51, 2.24], [9.47, 2.8, 3.93], [1.57, 3.4, 1.23], [0.92, 11.85, 10.57], [3.71, 10.28, 2.63], [0.0, 7.28, 5.66], [1.22, 2.34, 3.84], [6.98, 2.77, 2.37], [7.53, 10.57, 2.35], [2.9, 0.17, 4.67], [9.35, 5.34, 4.99], [9.33, 0.93, 2.08], [3.51, 11.15, 11.81], [6.28, 5.07, 0.96], [5.55, 10.91, 4.67], [2.83, 1.99, 10.84], [8.64, 5.0, 2.37]], "Si": [[10.79, 11.27, 7.55], [6.17, 9.53, 10.75], [5.67, 3.35, 6.33], [3.34, 5.3, 9.18], [7.08, 1.54, 5.77], [2.48, 10.52, 8.0], [9.81, 1.19, 8.74], [11.23, 7.86, 0.94], [6.45, 11.55, 3.33], [3.46, 5.75, 11.44], [3.92, 9.54, 11.14], [5.7, 5.38, 9.1], [8.31, 1.87, 3.1], [9.75, 4.44, 3.56], [9.72, 9.28, 7.33], [1.54, 1.95, 7.53], [9.23, 11.07, 2.19], [2.67, 0.26, 10.59], [10.39, 2.09, 5.26], [1.86, 0.08, 6.1], [8.48, 0.75, 10.57], [2.73, 1.54, 3.56], [10.93, 10.15, 3.71], [8.59, 6.89, 10.43], [6.78, 5.26, 7.03], [6.48, 7.49, 9.6], [0.66, 2.94, 5.45], [10.57, 5.58, 8.18], [7.55, 10.15, 7.45], [6.51, 7.04, 5.58], [4.09, 4.05, 4.78], [5.15, 4.16, 11.84], [2.14, 8.85, 9.67], [2.73, 8.88, 2.23], [3.79, 8.87, 6.95], [0.15, 7.97, 10.52], [10.65, 1.66, 1.12], [0.25, 6.04, 2.35], [11.74, 11.53, 0.16], [8.89, 2.93, 11.5], [0.52, 9.74, 1.79], [6.54, 3.46, 10.1], [11.44, 11.8, 5.37], [10.5, 8.34, 5.32], [1.9, 4.82, 5.54], [4.85, 6.24, 4.06], [7.61, 4.05, 1.38], [8.95, 2.42, 6.97], [3.0, 2.89, 9.24], [8.7, 6.97, 4.68], [0.34, 2.98, 2.42], [10.21, 7.77, 9.02], [4.94, 0.21, 8.37], [5.86, 6.51, 1.91], [9.04, 4.76, 6.64], [3.88, 10.6, 4.34], [9.52, 10.72, 11.56], [5.29, 2.27, 2.37], [4.08, 7.7, 0.72], [1.1, 6.68, 4.42], [8.93, 7.85, 0.69], [3.09, 7.8, 4.23], [9.74, 4.82, 10.31], [6.07, 8.39, 7.44], [11.77, 5.74, 11.1], [6.88, 11.28, 9.42], [6.04, 11.43, 6.29], [5.16, 2.49, 8.48], [7.62, 9.73, 0.78], [8.15, 6.68, 2.45], [1.58, 5.05, 0.71], [2.51, 7.19, 8.08], [0.21, 0.67, 9.05], [3.87, 11.63, 1.59], [2.87, 2.38, 0.72], [0.66, 6.3, 7.0]]}}, "density": {"method": "It's an input.", "g_per_cm3": 2.46}, "pressure": {"method": "The static pressure at that density, in r²SCAN+rVV10 by our DFT code.", "known_error": "It was within 1.5 GPa of VASP's in 19 films. It depends on the quench, and isn't a prediction of a deposited film's stress.", "gpa": -0.4}, "thermal_conductivity": {"method": "Calculated by the harmonic theory of Allen and Feldman, in r²SCAN+rVV10 without spin, by our plane-wave PAW DFT code. That relaxed the cell's atoms again at its volume, to 0.003 eV/Å, and found its force constants by perturbation theory, at 500 eV and the k-point (¼, ¼, ¼). They were interpolated to 4×4×4 wavevectors, with the long-ranged forces of the Born charges. A mode's diffusivity sums its couplings to the others by the heat flux, and we gave that sum's delta function a Gaussian's standard deviation of 1.3 meV, which is four spacings of the lower half of the modes. The modes have Bose–Einstein statistics, and the structure is frozen at every temperature. Anharmonicity, the long free paths of sound waves, any electrons' heat and a film's interfaces are left out.", "known_error": "It failed its check, and can read far too low. For 17 films of silicon nitride, silicon and carbon at room temperature, it gave a median 0.7 of the measured value, and 0.4 to 1.0 for eight in ten. It told them apart no better than one constant does. Hydrogenated silicon came out at a third of the measured value, and a bulk diamond-like carbon at under a tenth. Three carbon films read 0.8 to 1.5 at room temperature, and 0.4 to 0.9 at 100 K.", "cautions": ["Some of these results are doubtful; see the notes after them."], "at_300_k_w_per_m_k": 0.818, "along_x_y_and_z_at_300_k_w_per_m_k": [0.871, 0.748, 0.836], "by_temperature_w_per_m_k": {"100 K": 0.429, "150 K": 0.601, "200 K": 0.707, "250 K": 0.774, "300 K": 0.818, "400 K": 0.869, "500 K": 0.896, "600 K": 0.912}, "notes_on_the_results": {"cautions": ["In this cell, halving or doubling the Gaussian changes the value at 100 K by 17%."]}}, "dielectric_response": {"method": "Perturbation theory in r²SCAN+rVV10 by our DFT code, on a shifted 2×2×2 mesh, with the ions' part from the harmonic modes at Γ. One soft mode can dominate that part in a cell.", "known_error": "These weren't checked against measurements, and defect levels in a quenched cell's gap can inflate them. In 16 cells the electronic constant was a median 7% above that of a method in VASP, and the static one 11%.", "electronic_dielectric_constant": 13.1, "static_dielectric_constant": 16.6, "mean_born_charges_e": {"N": -3.25, "Si": 1.03}}, "run_times": ["r²SCAN+rVV10 relaxation, perturbation theory with a field and Allen–Feldman sums in our DFT code (100 atoms): 729 s on 16 vCPUs (AMD EPYC)."]}